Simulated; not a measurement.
{"material": "amorphous Sn₇₁Ga₂₁In₈ oxide", "nominal_atomic_percent": {"Ga": 7.36, "In": 2.8, "O": 64.97, "Sn": 24.87}, "how_its_cells_were_made": "The learned potential PET-MAD-S 1.6 cooled 6 melts of about 99 atoms (starting temperature 3400 to 3700 K) at 74 to 81 K/ps, with its pressure corrected to DFT's, to 45% of their starting temperature, and then to 300 K in a few ps. VASP, in r²SCAN+rVV10 without spin, then relaxed each glass's atoms and volume at 0 K. Springs kept the hot anions from pairing. So fast a quench leaves more disorder than a real glass has, and the composition may really crystallise or unmix.", "cell": "Number 5 of 6. One cell's values scatter about the glass's.", "atoms_in_the_cell": {"Ga": 7, "In": 3, "O": 65, "Sn": 25}, "structure": {"method": "A learned potential's quench, last relaxed in r²SCAN+rVV10 by our DFT code.", "cubic_cell_side_angstrom": 10.684, "positions_angstrom": {"Ga": [[0.32, 4.31, 9.69], [0.38, 9.97, 6.48], [7.18, 1.9, 3.34], [3.08, 0.03, 7.75], [2.37, 9.78, 4.34], [0.66, 1.87, 0.58], [6.13, 7.29, 4.71]], "In": [[3.43, 7.45, 1.86], [3.47, 4.96, 10.07], [5.09, 2.34, 9.2]], "O": [[8.6, 10.05, 9.28], [7.46, 2.91, 1.75], [9.75, 1.59, 6.19], [9.82, 6.26, 5.16], [5.22, 2.08, 3.44], [8.75, 4.29, 6.61], [1.5, 5.63, 10.28], [6.85, 8.32, 9.22], [2.05, 9.06, 6.15], [0.81, 2.13, 2.45], [6.58, 8.48, 6.15], [1.03, 2.53, 9.5], [9.68, 5.56, 9.22], [9.44, 9.3, 6.25], [8.91, 0.92, 3.38], [6.78, 1.35, 10.05], [4.64, 6.99, 3.6], [7.54, 2.88, 4.87], [6.31, 3.11, 7.57], [7.41, 6.59, 0.58], [7.43, 4.29, 10.18], [4.31, 9.27, 7.68], [10.3, 7.81, 0.29], [1.33, 0.52, 7.49], [0.65, 10.59, 4.69], [2.26, 5.81, 2.62], [7.87, 5.48, 2.81], [6.62, 0.13, 4.41], [1.9, 8.35, 3.32], [3.17, 6.95, 8.61], [10.46, 5.97, 2.35], [9.61, 1.03, 0.44], [5.05, 9.53, 10.42], [0.67, 4.31, 7.72], [8.51, 7.07, 7.66], [1.93, 6.12, 5.17], [3.54, 0.86, 9.32], [2.61, 8.39, 0.01], [3.8, 9.46, 2.04], [6.64, 0.03, 1.95], [4.32, 3.94, 5.5], [3.01, 0.77, 3.8], [0.57, 9.26, 8.93], [2.76, 3.54, 3.56], [10.14, 3.73, 3.91], [7.17, 8.04, 3.31], [10.21, 3.63, 0.62], [5.9, 6.05, 8.52], [4.98, 3.63, 0.25], [5.0, 4.63, 2.59], [3.98, 3.97, 8.32], [6.68, 5.62, 5.4], [0.82, 7.02, 7.59], [7.07, 0.31, 7.19], [8.47, 9.26, 1.17], [4.14, 1.05, 6.52], [4.6, 6.55, 0.26], [9.13, 2.41, 8.59], [4.12, 1.15, 1.27], [9.76, 8.39, 3.24], [4.37, 6.45, 6.13], [2.31, 3.56, 0.91], [1.26, 0.08, 0.56], [4.35, 9.5, 4.65], [1.42, 2.5, 5.67]], "Sn": [[3.2, 10.34, 0.3], [10.18, 9.82, 10.55], [7.97, 2.28, 6.88], [0.55, 7.04, 3.88], [5.38, 4.84, 6.98], [4.88, 0.08, 3.03], [3.97, 2.99, 1.95], [3.65, 5.36, 4.16], [2.64, 7.23, 6.7], [3.31, 2.26, 5.09], [6.98, 10.09, 10.64], [5.53, 10.2, 6.11], [0.84, 4.2, 2.3], [1.15, 7.47, 9.61], [8.13, 9.78, 3.27], [10.62, 1.74, 4.26], [6.58, 4.75, 1.35], [8.4, 2.54, 10.56], [10.03, 5.76, 7.14], [4.86, 7.84, 9.3], [8.84, 7.18, 1.87], [7.75, 6.17, 9.32], [8.42, 4.73, 4.62], [8.03, 9.05, 7.56], [0.44, 2.34, 7.55]]}}, "density": {"method": "The volume that VASP's r²SCAN+rVV10 gave after the learned potential's quench.", "known_error": "It was 4% from the measured density (root mean square) in 45 oxide glasses and dense films.", "g_per_cm3": 6.59}, "thermal_conductivity": {"method": "Calculated by the harmonic theory of Allen and Feldman, in r²SCAN+rVV10 without spin, by our plane-wave PAW DFT code. That relaxed the cell's atoms again at its volume, to 0.003 eV/Å, and found its force constants by perturbation theory, at 500 eV and Γ. They were interpolated to 4×4×4 wavevectors, with the long-ranged forces of the Born charges. A mode's diffusivity sums its couplings to the others by the heat flux, and we gave that sum's delta function a Gaussian's standard deviation of 1.1 meV, which is four spacings of the lower half of the modes. The modes have Bose–Einstein statistics, and the structure is frozen at every temperature. Anharmonicity, the long free paths of sound waves, any electrons' heat and a film's interfaces are left out.", "known_error": "It usually reads low, and it failed its check on films. For about 55 bulk oxide glasses at room temperature, it gave a median 0.8 of the measured value, and 0.65 to 1.1 for eight in ten. About a quarter of those were measured as diffusivities, which we multiplied by our own heat capacities. For 19 oxide and nitride films the median was 0.8 too, but that range was 0.5 to 1.6, and it predicted the changes between one laboratory's films no better than assuming none. In–Zn and In–Ga–Zn oxides read 0.45 to 0.75, and no oxide of Hf or Zr could be checked. Other temperatures are nearly unchecked, and the cold values can be much lower still, as Si₃N₄'s was at 100 K.", "at_300_k_w_per_m_k": 0.894, "along_x_y_and_z_at_300_k_w_per_m_k": [0.845, 0.986, 0.853], "by_temperature_w_per_m_k": {"100 K": 0.466, "150 K": 0.633, "200 K": 0.751, "250 K": 0.835, "300 K": 0.894, "400 K": 0.967, "500 K": 1.01, "600 K": 1.03}}, "dielectric_response": {"method": "Perturbation theory in r²SCAN+rVV10 by our DFT code, on a shifted 2×2×2 mesh, with the ions' part from the harmonic modes at Γ. One soft mode can dominate that part in a cell.", "known_error": "These weren't themselves checked against measurements. In 356 oxide cells both constants were a median 2% above those of a method in VASP, whose static constant erred by about 25% against measured oxides. That one was 1.6 to 1.8 times too high for five of nine films with much La or Zr, and only 0.4 to 0.6 of the four highest measured constants, those of Nb₂O₅, SrTa₂O₆, LaLuO₃ and a bismuth borate.", "electronic_dielectric_constant": 4.3, "static_dielectric_constant": 15.4, "mean_born_charges_e": {"Ga": 3.15, "In": 3.39, "O": -2.1, "Sn": 4.17}}, "run_times": ["r²SCAN+rVV10 relaxation, perturbation theory with a field and Allen–Feldman sums in our DFT code (100 atoms): 608 s on 16 vCPUs (AMD EPYC)."]}